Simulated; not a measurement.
{"formula": "LaYPd6", "space_group": "P4/mmm", "property": "Bader charges", "method": {"name": "r²SCAN, with Bader's analysis of the density", "program": "our DFT code", "known_error": "In our tests on over 100 crystals, our DFT code's and VASP's mean charges of an element differed by 0.01 e in the median, and by about 0.3 e at most, in perchlorates, where our DFT code's match a calculation with all the electrons."}, "notes": ["A Bader charge is not an oxidation state: in a salt it's usually smaller, and in an alloy it also counts how the atoms share the space.", "Our own script averages the atoms' charges, and gives any maximum of the density on a bond between two like atoms of a non-metal or metalloid to those atoms.", "Electrons between the atoms, as in an electride, count as an atom's unless the density has a maximum there."], "structure": {"cell": {"a": 4.155, "c": 8.27}, "sites": [["La", "1a", 0, 0, 0], ["Y", "1b", 0, 0, 0.5], ["Pd", "1c", 0.5, 0.5, 0], ["Pd", "1d", 0.5, 0.5, 0.5], ["Pd", "4i", 0, 0.5, 0.257]], "relaxed_in": "r²SCAN", "starting_structure": "a calculated one from the Alexandria database"}, "values": {"mean_charges_e": {"La": 1.46, "Y": 1.74, "Pd": -0.53}, "mean_basin_volumes_Å3": {"La": 18.0, "Y": 13.3, "Pd": 18.6}}, "ground_state": {"method": "r²SCAN", "program": "our DFT code", "energy_above_hull_meV_per_atom": 1, "magnetic_order": "none"}, "run_times": {"this_property": ["Our DFT code, r²SCAN single point with Bader charges (8 atoms, 576 k-points): 21 s on 4 vCPUs (AMD EPYC)."]}}